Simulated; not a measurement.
{"formula": "SrCaSi2P4", "space_group": "I-4", "property": "electric field gradients and quadrupole couplings", "method": {"name": "r²SCAN", "program": "dft", "known_error": "In our tests on 74 crystals, 83 quadrupole couplings of various elements lay typically 10% from the measured ones, and within 25% four times in five, though small ones can be far off."}, "notes": ["The gradients are for atoms at rest. Vzz is the tensor's principal value of largest size. A coupling is the size of eQVzz/h, for the isotope's tabulated quadrupole moment Q (Stone, IAEA, INDC(NDS)-0833, 2021). A site's number counts its element's sites in the structure's order.", "The remaining notes are on the crystal's structure and ground state.", "The gap in r²SCAN is typically 20 to 30% too narrow, by our tests."], "structure": {"cell": {"a": 6.72, "c": 7.911}, "sites": [["Sr", "2a", 0, 0, 0], ["Ca", "2c", 0, 0.5, 0.25], ["Si", "2b", 0, 0, 0.5], ["Si", "2d", 0, 0.5, 0.75], ["P", "8g", 0.1649, 0.2437, 0.6318]], "relaxed_in": "r²SCAN", "starting_structure": "a calculated one from the Open Quantum Materials Database"}, "values": {"sites": {"Sr": {"Vzz_1e21_V_per_m2": 5.46, "asymmetry": 0.0, "isotope": "87Sr", "quadrupole_coupling_size_MHz": 40.3, "highest_NQR_line_MHz": 6.71}, "Ca": {"Vzz_1e21_V_per_m2": 3.48, "asymmetry": 0.0, "Vzz_axis": "along c", "isotope": "43Ca", "quadrupole_coupling_size_MHz": 3.43, "highest_NQR_line_MHz": 0.735}, "Si1": {"Vzz_1e21_V_per_m2": 2.11, "asymmetry": 0.0}, "Si2": {"Vzz_1e21_V_per_m2": 2.92, "asymmetry": 0.0}, "P": {"Vzz_1e21_V_per_m2": 5.59, "asymmetry": 0.66}}}, "ground_state": {"method": "r²SCAN", "program": "dft", "energy_above_hull_meV_per_atom": 32, "magnetic_order": "none"}, "run_times": {"this_property": ["r²SCAN single point with electric field gradients (8 atoms, 6×6×6 k-mesh): 9 s on 4 vCPUs (AMD EPYC)."]}}